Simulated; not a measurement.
{"material": "amorphous Ti₈₈Nb₁₂ oxide", "family": "amorphous high-κ oxides", "design": {"base": "Ti", "second": "Nb", "second_percent": 12, "third": null, "third_percent": 0, "fourth": null, "fourth_percent": 0, "nitrogen": 0}, "nominal_atomic_percent": {"Nb": 3.92, "O": 67.32, "Ti": 28.76}, "method": "One cell of this glass, which learned potentials quenched from the melt and DFT then relaxed. One cell's values scatter about the glass's. Springs kept the hot anions from pairing. So fast a quench leaves more disorder than a real glass has, and the composition may really crystallise or unmix. VASP then calculated the cells in r²SCAN+rVV10 at one k-point, without spin. A cell counts as relaxed if no force is over 0.15 eV/Å. A learned potential proposes how the ions follow a strain or a field, and directions in which it slides are pinned. That can leave one cell's modulus a fifth too high. The moduli are Voigt's averages, an upper bound. Neighbours are counted within 1.32 times the cation's usual distance to its three nearest anions, and their means are over the cations. The mean bond length averages each kind of bond's median. The formation energy is from the elements' crystals and molecules, whose runs had their own cutoff and k-meshes, with no correction. The electrons' responses are plain r²SCAN's. The spectrum is of independent electrons on a finer mesh, with the empty bands raised by HSE06's shift. Tauc's line is fitted where α is 30,000 to 200,000 per cm, and no gap is given where it ends well below the cells' lowest transitions. The index is at 633 nm, from ε∞ in a finite field, with that spectrum's dispersion.", "check_against_measurements": {"summary": "Against measurements on dense films and bulk glasses of oxides and oxynitrides, this method's mean error, and its root-mean-square error in a change, were: density 1% low and 5% (45 cases); Young's modulus 18% low and 21% (29 cases); index 1% high and 3% (34 cases); dielectric constant κ 3% low and 37% (76 cases); Tauc gap 13% low and 23% (31 cases, and 1 with no value). Over amorphous materials of all sorts, they were 1% high and 2% for 50 bond lengths, and 1% high and 13% for 53 coordination numbers. No formation energy or thermal conductivity was compared.", "properties": {"density": {"bar": "met", "least_change_taken_as_resolved": "12%"}, "Young's modulus": {"bar": "missed, with an error in a change of 21% (23% among films), against a bar of 11% and 64% for predicting no change", "least_change_taken_as_resolved": "26%"}, "refractive index": {"bar": "missed, with an error in a change of 4.1% among films, against a bar of 3.5% and 19% for predicting no change", "least_change_taken_as_resolved": "7%"}, "dielectric constant κ": {"bar": "missed, with an error in a change of 37% (45% among films), against a bar of 15% and 90% for predicting no change", "least_change_taken_as_resolved": "57%"}, "Tauc gap": {"bar": "missed, with an error in a change of 23%, against a bar of 9% and 39% for predicting no change", "least_change_taken_as_resolved": "26%"}, "mean bond length": {"bar": "missed, with an error in a change of 2.7% among films, against a bar of 2% and 22% for predicting no change", "least_change_taken_as_resolved": "4%"}, "mean coordination number": {"bar": "missed, with an error in a change of 13% (15% among films), against a bar of 10% and 69% for predicting no change", "least_change_taken_as_resolved": "17%"}}}, "atoms_in_the_cell": {"Nb": 4, "O": 68, "Ti": 29}, "density_g_per_cm3": 3.977, "youngs_modulus_gpa": 106.717, "mean_coordination": 5.485, "mean_bond_length_angstrom": 1.928, "formation_energy_ev_per_atom": -3.227, "static_dielectric_constant": 31.545, "refractive_index": 2.395, "tauc_gap_ev": 4.084, "bulk_modulus_gpa": 92.974, "shear_modulus_gpa": 40.772, "electronic_dielectric_constant": 5.388, "hse06_gap_between_levels_at_gamma_ev": 4.164, "failures": [], "structure_from_the_learned_potential": {"cubic_cell_side_angstrom": 10.581, "positions_angstrom": {"Nb": [[5.824, 5.921, 5.528], [6.621, 6.096, 9.941], [0.457, 3.456, 7.645], [1.459, 8.229, 1.293]], "O": [[10.382, 4.882, 5.667], [7.26, 4.285, 10.509], [9.34, 6.716, 3.767], [7.448, 5.108, 6.142], [1.247, 7.259, 5.342], [6.461, 0.746, 9.052], [3.406, 7.424, 3.717], [3.589, 1.569, 5.301], [7.019, 8.62, 7.684], [2.908, 4.769, 1.692], [5.396, 5.641, 3.783], [2.063, 9.019, 9.825], [5.357, 2.363, 10.441], [9.656, 1.031, 4.379], [3.668, 4.192, 9.936], [0.618, 4.452, 3.172], [10.54, 7.565, 8.132], [1.466, 2.256, 6.259], [7.172, 1.071, 2.592], [8.916, 2.909, 1.577], [8.322, 6.597, 9.364], [6.618, 9.942, 4.683], [8.51, 4.035, 3.622], [1.522, 1.557, 3.191], [7.023, 7.427, 4.975], [9.624, 5.346, 0.781], [5.089, 5.676, 0.822], [10.306, 8.127, 0.291], [1.212, 9.97, 5.057], [2.548, 9.812, 1.8], [5.823, 8.125, 2.676], [0.959, 3.209, 0.987], [4.697, 4.401, 6.219], [7.603, 2.398, 5.102], [3.685, 2.343, 1.948], [4.474, 7.069, 6.244], [0.67, 10.311, 7.566], [3.499, 6.526, 8.942], [10.506, 4.867, 8.723], [9.402, 2.888, 6.899], [4.697, 9.599, 8.782], [9.413, 8.573, 5.811], [4.715, 0.246, 3.201], [2.362, 8.376, 7.204], [4.197, 2.712, 8.003], [2.969, 0.494, 7.843], [0.217, 0.193, 10.515], [0.879, 2.187, 8.963], [3.736, 9.661, 5.557], [8.324, 0.156, 6.813], [9.71, 0.77, 1.95], [1.088, 6.761, 2.452], [3.173, 0.888, 10.232], [5.745, 5.482, 8.461], [1.35, 6.282, 10.57], [5.389, 10.234, 0.92], [2.312, 4.401, 7.279], [8.091, 9.71, 10.376], [6.214, 3.677, 2.147], [5.707, 0.975, 6.614], [0.248, 9.183, 2.471], [8.926, 2.058, 9.778], [7.473, 6.281, 1.815], [7.07, 3.043, 8.013], [3.376, 7.489, 1.096], [6.044, 7.86, 10.204], [2.822, 3.968, 4.286], [8.146, 9.077, 2.427]], "Ti": [[10.201, 1.976, 0.458], [3.802, 0.436, 1.438], [3.077, 7.917, 5.411], [7.731, 9.171, 6.092], [3.173, 3.297, 5.856], [8.531, 1.978, 3.26], [7.177, 2.519, 9.664], [2.141, 3.209, 2.735], [5.008, 0.239, 5.08], [0.31, 6.03, 4.269], [0.394, 8.59, 6.722], [8.702, 4.042, 5.486], [10.119, 6.524, 9.548], [7.86, 4.445, 1.819], [4.534, 1.129, 8.893], [4.756, 3.618, 1.064], [1.499, 0.313, 9.159], [0.644, 5.085, 1.398], [6.572, 9.385, 9.265], [4.612, 6.866, 2.473], [6.309, 10.064, 2.515], [7.395, 1.676, 6.763], [0.399, 0.182, 3.53], [4.028, 4.563, 8.164], [3.196, 5.859, 0.1], [2.178, 0.539, 6.179], [7.748, 7.449, 3.186], [9.384, 9.636, 0.978], [3.324, 8.362, 8.712]]}}, "structure_relaxed_by_dft": {"cubic_cell_side_angstrom": 10.594, "positions_angstrom": {"Nb": [[5.86, 5.94, 5.545], [6.631, 6.106, 9.981], [0.474, 3.478, 7.649], [1.49, 8.245, 1.276]], "O": [[10.403, 4.895, 5.659], [7.254, 4.273, 10.538], [9.346, 6.728, 3.753], [7.473, 5.126, 6.171], [1.242, 7.277, 5.348], [6.48, 0.746, 9.04], [3.407, 7.387, 3.729], [3.579, 1.544, 5.309], [7.03, 8.662, 7.707], [2.903, 4.762, 1.679], [5.462, 5.642, 3.793], [2.065, 9.011, 9.845], [5.357, 2.337, 10.441], [9.672, 1.095, 4.374], [3.724, 4.206, 9.94], [0.66, 4.47, 3.193], [10.566, 7.556, 8.148], [1.493, 2.265, 6.29], [7.174, 1.06, 2.575], [8.945, 2.93, 1.616], [8.328, 6.604, 9.395], [6.617, 9.969, 4.677], [8.498, 4.068, 3.644], [1.536, 1.544, 3.177], [7.032, 7.457, 4.987], [9.638, 5.355, 0.793], [5.092, 5.669, 0.85], [10.326, 8.133, 0.291], [1.166, 10.01, 5.076], [2.57, 9.82, 1.778], [5.818, 8.145, 2.693], [0.947, 3.215, 1.003], [4.719, 4.415, 6.234], [7.585, 2.404, 5.113], [3.683, 2.351, 1.915], [4.505, 7.081, 6.28], [0.645, 10.293, 7.606], [3.48, 6.548, 8.956], [10.538, 4.877, 8.745], [9.432, 2.917, 6.915], [4.699, 9.624, 8.821], [9.411, 8.589, 5.827], [4.713, 0.253, 3.184], [2.363, 8.402, 7.194], [4.161, 2.705, 7.973], [2.957, 0.447, 7.845], [0.226, 0.196, 10.548], [0.889, 2.19, 8.971], [3.724, 9.646, 5.514], [8.325, 0.181, 6.79], [9.69, 0.766, 1.949], [1.086, 6.784, 2.45], [3.173, 0.876, 10.221], [5.755, 5.495, 8.487], [1.359, 6.272, 10.587], [5.402, 10.246, 0.9], [2.327, 4.433, 7.277], [8.096, 9.72, 10.4], [6.229, 3.657, 2.154], [5.667, 0.939, 6.638], [0.264, 9.223, 2.455], [8.921, 2.052, 9.824], [7.469, 6.294, 1.797], [7.064, 3.047, 8.021], [3.39, 7.478, 1.106], [6.027, 7.856, 10.213], [2.88, 3.928, 4.286], [8.154, 9.084, 2.428]], "Ti": [[10.204, 1.979, 0.485], [3.816, 0.448, 1.416], [3.095, 7.897, 5.434], [7.73, 9.193, 6.104], [3.207, 3.285, 5.887], [8.511, 1.993, 3.275], [7.173, 2.511, 9.672], [2.161, 3.212, 2.747], [4.996, 0.225, 5.06], [0.319, 6.058, 4.261], [0.385, 8.598, 6.737], [8.73, 4.056, 5.506], [10.132, 6.534, 9.573], [7.873, 4.46, 1.832], [4.534, 1.123, 8.872], [4.782, 3.615, 1.051], [1.479, 0.335, 9.168], [0.655, 5.09, 1.401], [6.575, 9.405, 9.301], [4.633, 6.857, 2.494], [6.315, 10.07, 2.5], [7.343, 1.668, 6.769], [0.392, 0.2, 3.529], [4.051, 4.58, 8.166], [3.208, 5.864, 0.101], [2.172, 0.535, 6.18], [7.76, 7.463, 3.188], [9.414, 9.654, 0.974], [3.321, 8.384, 8.714]]}}, "run_times": ["melt and quench on the learned potential PET-MAD-S 1.6 (with VASP's single points, to correct its pressure), 4 runs (101 atoms): 4,571 to 5,472 s each on 4 vCPUs (AMD EPYC, Intel Xeon).", "r²SCAN+rVV10 relaxation in VASP, 6 runs (101 atoms): 389 to 7,276 s each on 16 vCPUs (AMD EPYC, Intel Xeon).", "r²SCAN response to a field in VASP, 4 runs (101 atoms): 1,120 to 1,563 s each on 16 vCPUs (AMD EPYC, Intel Xeon).", "r²SCAN+rVV10 force constants in VASP, 4 runs (101 atoms): 713 to 2,351 s each on 16 vCPUs (AMD EPYC).", "r²SCAN+rVV10 elastic constants in VASP, 6 runs (101 atoms): 888 to 2,995 s each on 16 vCPUs (AMD EPYC, Intel Xeon).", "HSE06 levels in VASP, 4 runs (101 atoms): 236 to 355 s each on 16 vCPUs (AMD EPYC, Intel Xeon).", "r²SCAN optical spectrum in VASP, 4 runs (101 atoms): 404 to 1,074 s each on 16 vCPUs (AMD EPYC).", "melt and quench on the learned potential PET-MAD-S 1.6, 2 runs (101 atoms): 8,008 to 8,688 s each on 4 vCPUs (AMD EPYC)."]}